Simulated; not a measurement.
{"material": "amorphous SiO₂/largely crystalline HfO₂ with an oxide layer of 75% Mg and 25% Li", "family": "dipole layers between amorphous silica and largely crystalline hafnia", "design": {"dopant": "Mg", "codopant": "Li", "share": 25}, "added_cations_1e14_per_cm2": {"Li": 1.81, "Mg": 5.44}, "method": "Learned potentials made this structure. NEP89 quenched the two films, and PET-MAD relaxed them, and then, with every mass set to 25 u, melted the middle of the stack at 5000 K, held it at 3200 K for 4.5 ps, cooled it to 1400 K in 9 ps and then to 100 K, and relaxed it. r²SCAN at 500 eV (PAW, Γ point, dipole correction) then relaxed it for up to 12 steps, towards 0.12 eV/Å. Atoms tagged 0 stayed where the potentials put them, and those tagged 2 moved as one body. The undoped stacks' and crystalline oxides' values were calculated beforehand in the DFT code, with the same PAW files. A threshold shift is the vacuum step of a blank, which is the same stack with a layer of HfO₂, less this stack's.", "check_against_measurements": "This method missed its check: for six elements, differences between mean shifts were 0.32 V off, where 0.25 was allowed and predicting no change gives 0.44. That supports a large change's direction, and not its size. The other quantities are unchecked. No measured shift was compared for Li.", "limits": "There is no silicon channel, gate metal or fixed charge, and the layer was put at the interface by hand. The potentials have no explicit long-range electrostatics. PET-MAD's energies favour large dipoles more than r²SCAN's do, so it probably exaggerates differences between layers. The slab's free faces can set its gap. The melt's height is fixed by an assumed volume for each oxide, which the added thickness mostly repeats.", "note": "This is one small glass. Its step scatters from glass to glass by 0.6 to 1.2 V, depending on the layer, so only the mean of many is a prediction. A state's shares are as the DFT code divides it among the atoms, and another division would give other shares.", "zero_of_the_shifts": "The blank only adds HfO₂ to HfO₂, which should shift nothing, yet its vacuum step lies 0.26 ± 0.05 V from that of the stack with no layer, for an unknown cause. So the zero of these shifts is unsure by about that much, and those from the blank were mostly more negative than the measured ones.", "threshold_shift_of_all_cells_V": {"mean": -0.521, "standard_error": 0.086, "cells": 126, "mean_from_the_stack_with_no_layer": -0.262}, "r2SCAN": {"vacuum_step_hafnia_less_silica_eV": -0.045, "slab_gap_eV": 3.776, "highest_filled_state_shares": {"O": 0.95, "Si": 0.0, "Hf": 0.05, "Mg": 0.0, "Li": 0.0}, "lowest_empty_state_shares": {"O": 0.58, "Si": 0.09, "Hf": 0.15, "Mg": 0.15, "Li": 0.03}, "threshold_shift_V": -0.751, "largest_force_left_eV_per_angstrom": 0.087, "dopants": {"Li": {"effective_coordination_number": 2.83, "oxygen_bond_angstrom": 1.927, "share_of_its_oxygens_on_Si": 0.33, "share_of_its_oxygens_on_Hf": 0.83}, "Mg": {"effective_coordination_number": 4.29, "oxygen_bond_angstrom": 2.024, "share_of_its_oxygens_on_Si": 0.48, "share_of_its_oxygens_on_Hf": 0.78}}, "Si_O_Si_bridges": 38, "oxygens_on_one_Si": 20, "O_O_bonds": 0}, "structure_from_the_learned_potentials": {"cell_angstrom": [10.5, 10.5, 28.0], "elements": "O Si O O Si O O O Si O O O Si Si O O Si O O Si Si Si O O O O O O O Si Si O O Si O Si Si O Si O O O O O O O Si O O Si O Si O Si O Si O O O Si O O O Si O O Si Si O O O O O O Hf O O Hf O Hf O Hf O O Hf O O O O O O Hf O O Hf Hf O O Hf O Hf O O O O O O Hf Hf Hf O Hf O Hf Hf O Hf O O O O Hf O O O Hf Hf O O Hf O O O Hf O O Hf O O O Hf O O O Mg Li Mg Li Mg Mg O O Mg O O O O Mg O", "tags": "111010011110011110000000011011011100110100001000111110100110100100001011222122221211212122112121111122112111112221121122112212211222121112221221111111111111111", "positions_angstrom": [[9.209, 7.94, 12.61], [10.405, 6.879, 16.547], [5.908, 6.049, 9.314], [5.727, 4.44, 7.454], [6.059, 7.791, 11.188], [9.86, 3.636, 6.055], [4.069, 10.345, 7.793], [3.707, 7.315, 12.395], [0.415, 1.493, 12.086], [6.879, 3.755, 9.754], [7.453, 7.773, 10.366], [3.89, 1.062, 5.451], [5.192, 7.603, 6.239], [7.949, 0.794, 14.408], [0.632, 5.519, 10.502], [3.147, 5.922, 9.385], [1.572, 6.348, 9.528], [2.062, 2.992, 5.804], [9.553, 6.292, 6.213], [6.739, 4.906, 8.612], [4.602, 10.347, 6.248], [10.162, 10.208, 6.681], [0.714, 2.523, 7.991], [4.682, 3.587, 5.367], [3.867, 2.398, 7.709], [6.231, 6.597, 12.264], [1.996, 1.702, 12.394], [0.279, 1.008, 5.883], [8.728, 2.083, 8.988], [8.46, 8.647, 9.496], [3.622, 2.554, 6.09], [1.681, 7.738, 10.551], [7.373, 1.691, 11.158], [9.293, 9.489, 12.247], [6.201, 0.14, 6.416], [4.479, 6.776, 9.082], [2.542, 8.284, 11.878], [0.422, 1.63, 10.465], [4.22, 1.172, 8.735], [3.463, 1.277, 10.146], [7.399, 4.626, 5.479], [4.439, 8.884, 5.541], [8.222, 4.952, 7.926], [5.248, 6.187, 5.444], [5.869, 1.39, 9.056], [1.017, 6.368, 7.92], [5.783, 4.693, 5.862], [9.318, 7.638, 8.548], [1.4, 3.623, 14.431], [2.833, 3.618, 15.189], [2.911, 9.817, 11.64], [3.247, 0.886, 11.733], [9.898, 2.682, 12.589], [8.778, 4.847, 6.379], [0.056, 10.485, 12.556], [7.301, 9.563, 6.918], [8.658, 9.953, 6.14], [4.176, 4.218, 14.45], [1.49, 8.177, 13.145], [10.303, 7.266, 7.304], [8.145, 10.272, 13.131], [10.142, 0.188, 8.235], [4.367, 7.405, 7.609], [7.214, 2.151, 9.633], [7.586, 9.566, 8.521], [0.325, 8.695, 6.65], [10.347, 1.604, 9.002], [0.586, 2.57, 6.375], [1.514, 7.14, 16.954], [6.732, 8.081, 6.516], [9.18, 9.602, 10.609], [4.778, 7.967, 10.153], [8.736, 9.175, 20.619], [5.236, 6.452, 20.818], [1.737, 7.926, 22.204], [10.432, 7.948, 15.306], [3.478, 1.53, 22.628], [10.483, 0.09, 21.098], [5.229, 3.922, 20.621], [10.483, 5.338, 21.105], [7.03, 5.039, 18.991], [5.238, 7.925, 22.208], [6.372, 6.592, 14.766], [10.006, 5.399, 15.971], [6.984, 0.088, 21.105], [3.36, 10.409, 19.002], [6.982, 1.528, 22.633], [5.226, 5.264, 16.907], [10.486, 9.221, 22.571], [1.734, 6.451, 20.816], [6.234, 2.875, 16.289], [10.283, 0.909, 16.964], [1.733, 1.202, 20.812], [6.597, 2.332, 18.869], [8.73, 2.674, 22.209], [1.82, 3.944, 18.497], [4.961, 0.517, 16.946], [8.921, 2.273, 17.562], [4.986, 0.922, 14.859], [7.002, 10.08, 18.808], [1.73, 2.674, 22.205], [6.989, 9.221, 22.581], [6.79, 1.764, 13.711], [7.78, 4.319, 14.02], [3.486, 6.782, 22.628], [6.87, 0.148, 15.434], [4.531, 1.171, 12.659], [3.555, 6.411, 17.128], [1.826, 8.523, 15.204], [8.838, 9.083, 18.548], [10.483, 1.527, 22.629], [3.484, 5.338, 21.103], [8.735, 6.452, 20.817], [4.999, 7.777, 13.831], [3.065, 1.092, 17.488], [8.733, 1.205, 20.816], [9.958, 4.1, 14.445], [0.073, 4.8, 18.88], [3.488, 9.224, 22.579], [10.487, 6.779, 22.632], [3.398, 5.276, 18.926], [7.112, 1.215, 17.38], [5.241, 9.172, 20.623], [5.234, 1.201, 20.819], [8.716, 10.168, 16.906], [8.737, 7.925, 22.206], [6.983, 5.337, 21.106], [1.238, 2.17, 17.634], [2.517, 4.48, 16.556], [3.483, 0.088, 21.102], [6.974, 3.97, 22.582], [1.74, 9.173, 20.618], [4.3, 9.62, 14.508], [5.23, 2.676, 22.207], [4.043, 8.009, 17.992], [10.372, 10.342, 18.82], [5.456, 3.886, 18.518], [8.725, 3.924, 20.624], [6.988, 6.778, 22.633], [1.731, 3.923, 20.622], [5.993, 4.579, 15.184], [10.476, 3.97, 22.578], [3.479, 3.973, 22.579], [3.462, 7.247, 15.197], [5.087, 9.476, 18.617], [0.008, 4.209, 11.504], [7.944, 6.386, 13.327], [2.382, 8.722, 18.89], [8.724, 3.956, 18.677], [6.311, 0.432, 12.121], [9.438, 7.386, 17.738], [5.891, 9.048, 12.228], [0.258, 6.84, 12.099], [3.647, 2.724, 18.44], [3.326, 2.05, 15.494], [9.279, 1.5, 15.003], [1.604, 10.265, 16.286], [7.8, 2.98, 12.534], [9.907, 5.383, 13.026]]}, "structure_after_r2SCAN": {"cell_angstrom": [10.5, 10.5, 28.0], "elements": "O Si O O Si O O O Si O O O Si Si O O Si O O Si Si Si O O O O O O O Si Si O O Si O Si Si O Si O O O O O O O Si O O Si O Si O Si O Si O O O Si O O O Si O O Si Si O O O O O O Hf O O Hf O Hf O Hf O O Hf O O O O O O Hf O O Hf Hf O O Hf O Hf O O O O O O Hf Hf Hf O Hf O Hf Hf O Hf O O O O Hf O O O Hf Hf O O Hf O O O Hf O O Hf O O O Hf O O O Mg Li Mg Li Mg Mg O O Mg O O O O Mg O", "tags": "111010011110011110000000011011011100110100001000111110100110100100001011222122221211212122112121111122112111112221121122112212211222121112221221111111111111111", "positions_angstrom": [[9.225, 7.748, 12.559], [10.394, 6.402, 16.573], [5.912, 6.052, 9.294], [5.727, 4.44, 7.454], [6.064, 7.675, 11.213], [9.86, 3.636, 6.055], [4.069, 10.345, 7.793], [3.688, 7.106, 12.356], [0.44, 1.292, 12.062], [6.876, 3.738, 9.738], [7.426, 7.744, 10.345], [3.89, 1.062, 5.451], [5.192, 7.603, 6.239], [7.947, 0.549, 14.382], [0.675, 5.355, 10.474], [3.166, 5.878, 9.345], [1.58, 6.257, 9.522], [2.062, 2.992, 5.804], [9.553, 6.292, 6.213], [6.739, 4.906, 8.612], [4.602, 10.347, 6.248], [10.162, 10.208, 6.681], [0.714, 2.523, 7.991], [4.682, 3.587, 5.367], [3.867, 2.398, 7.709], [6.26, 6.421, 12.213], [2.012, 1.524, 12.374], [0.279, 1.008, 5.883], [8.739, 2.094, 9.006], [8.438, 8.614, 9.49], [3.622, 2.554, 6.09], [1.659, 7.615, 10.552], [7.309, 1.581, 11.108], [9.331, 9.301, 12.216], [6.201, 0.14, 6.416], [4.479, 6.776, 9.082], [2.532, 8.113, 11.887], [0.454, 1.521, 10.446], [4.22, 1.172, 8.735], [3.495, 1.164, 10.162], [7.399, 4.626, 5.479], [4.439, 8.884, 5.541], [8.222, 4.952, 7.926], [5.248, 6.187, 5.444], [5.867, 1.404, 8.988], [1.017, 6.368, 7.92], [5.783, 4.693, 5.862], [9.318, 7.638, 8.548], [1.388, 3.279, 14.385], [2.804, 3.202, 15.166], [2.893, 9.644, 11.629], [3.258, 0.702, 11.73], [9.89, 2.442, 12.57], [8.778, 4.847, 6.379], [0.112, 10.278, 12.523], [7.301, 9.563, 6.918], [8.658, 9.953, 6.14], [4.159, 3.806, 14.437], [1.486, 7.951, 13.151], [10.303, 7.266, 7.304], [8.179, 10.096, 13.06], [10.142, 0.188, 8.235], [4.367, 7.405, 7.609], [7.202, 2.133, 9.612], [7.586, 9.566, 8.521], [0.325, 8.695, 6.65], [10.347, 1.604, 9.002], [0.586, 2.57, 6.375], [1.488, 6.686, 16.989], [6.732, 8.081, 6.516], [9.204, 9.514, 10.596], [4.777, 7.932, 10.18], [8.699, 8.627, 20.607], [5.199, 5.904, 20.806], [1.7, 7.378, 22.192], [10.422, 7.412, 15.277], [3.441, 0.982, 22.616], [10.446, -0.458, 21.086], [5.192, 3.374, 20.609], [10.446, 4.79, 21.092], [6.987, 4.503, 18.97], [5.201, 7.377, 22.196], [6.3, 6.221, 14.741], [9.991, 4.911, 16.042], [6.947, -0.46, 21.093], [3.322, 9.908, 18.972], [6.945, 0.98, 22.621], [5.221, 4.837, 16.892], [10.449, 8.673, 22.559], [1.697, 5.903, 20.804], [6.166, 2.426, 16.227], [10.232, 0.467, 16.991], [1.696, 0.654, 20.8], [6.468, 1.811, 18.832], [8.693, 2.126, 22.197], [1.785, 3.456, 18.496], [4.932, 0.081, 16.901], [8.853, 1.788, 17.6], [4.977, 0.603, 14.851], [6.959, 9.591, 18.785], [1.694, 2.126, 22.193], [6.952, 8.673, 22.569], [6.798, 1.522, 13.692], [7.793, 4.036, 14.033], [3.449, 6.234, 22.616], [6.883, -0.188, 15.356], [4.536, 0.933, 12.672], [3.525, 5.941, 17.112], [1.788, 8.097, 15.228], [8.796, 8.621, 18.524], [10.446, 0.979, 22.617], [3.447, 4.791, 21.091], [8.698, 5.904, 20.805], [4.961, 7.466, 13.844], [3.036, 0.612, 17.479], [8.696, 0.657, 20.803], [9.948, 3.754, 14.431], [0.042, 4.314, 18.88], [3.451, 8.676, 22.567], [10.45, 6.231, 22.62], [3.378, 4.783, 18.9], [7.054, 0.729, 17.372], [5.204, 8.624, 20.611], [5.197, 0.653, 20.807], [8.684, 9.702, 16.87], [8.7, 7.377, 22.193], [6.946, 4.789, 21.094], [1.204, 1.708, 17.622], [2.494, 4.028, 16.547], [3.446, -0.46, 21.09], [6.937, 3.422, 22.57], [1.703, 8.625, 20.606], [4.285, 9.289, 14.512], [5.193, 2.128, 22.195], [4.013, 7.525, 17.983], [10.328, 9.865, 18.806], [5.389, 3.406, 18.503], [8.688, 3.376, 20.612], [6.951, 6.23, 22.621], [1.694, 3.375, 20.61], [5.97, 4.178, 15.179], [10.439, 3.422, 22.566], [3.442, 3.425, 22.567], [3.434, 6.853, 15.18], [5.051, 8.977, 18.621], [0.105, 4.022, 11.533], [7.935, 6.132, 13.36], [2.327, 8.228, 18.865], [8.706, 3.485, 18.673], [6.324, 0.251, 12.092], [9.398, 6.927, 17.724], [5.89, 8.871, 12.307], [0.259, 6.612, 12.138], [3.593, 2.232, 18.439], [3.264, 1.633, 15.474], [9.271, 1.234, 15.007], [1.549, 9.814, 16.287], [7.814, 2.756, 12.532], [9.939, 5.125, 13.058]]}, "run_times": ["melt and quench of 2 cells with the learned potential PET-MAD, 64 runs (159 atoms): 2,486 to 4,878 s each on 4 vCPUs (AMD EPYC, Intel Xeon).", "r²SCAN relaxation, 127 runs (159 atoms): 87 to 1,360 s each on 16 vCPUs (AMD EPYC, Intel Xeon).", "HSE06 single point, 4 runs (159 atoms): 569 to 758 s each on 16 vCPUs (Intel Xeon)."]}